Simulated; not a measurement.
{"formula": "Na(NH3)I", "space_group": "P2_1/m", "property": "electric field gradients and quadrupole couplings", "method": {"name": "r²SCAN+rVV10", "program": "dft", "known_error": "In our tests on 74 crystals, 83 quadrupole couplings of various elements lay typically 10% from the measured ones, and within 25% four times in five, though small ones can be far off."}, "notes": ["The gradients are for atoms at rest. Vzz is the tensor's principal value of largest size. A coupling is the size of eQVzz/h, for the isotope's tabulated quadrupole moment Q (Stone, IAEA, INDC(NDS)-0833, 2021). A site's number counts its element's sites in the structure's order.", "Spin–orbit coupling is left out, which can move the gradients at and beside I. In our tests it moved some heavy elements' by next to nothing, and Bi's in Bi₂Se₃ by over half.", "Our tests had no ²H, and no ¹⁴N in a molecule. Where water or a CH₃, NH₃ or NH₄ group turns, a measured coupling is an average, and can be far smaller.", "The remaining notes are on the crystal's structure and ground state.", "The gap in r²SCAN+rVV10 is typically 20 to 30% too narrow, by our tests.", "With spin–orbit coupling a gap in r²SCAN+rVV10 is usually too narrow, so it needn't be nearer the real one than the gap without."], "structure": {"cell": {"a": 4.645, "b": 6.076, "c": 7.353, "beta": 102.75}, "sites": [["Na", "2e", 0.222, 0.25, 0.095], ["N", "2e", 0.9739, 0.25, 0.3468], ["H", "2e", 0.1221, 0.25, 0.4717], ["H", "4f", 0.1566, 0.6159, 0.6508], ["I", "2e", 0.6109, 0.25, 0.797]], "relaxed_in": "r²SCAN+rVV10", "starting_structure": "a calculated one, made by putting other elements into a structure from the Materials Project or the Crystallography Open Database and relaxing it with the learned potential PET-OMat"}, "values": {"sites": {"Na": {"Vzz_1e21_V_per_m2": -1.75, "asymmetry": 0.3, "isotope": "23Na", "quadrupole_coupling_size_MHz": 4.39, "highest_NQR_line_MHz": 2.23}, "N": {"Vzz_1e21_V_per_m2": -7.68, "asymmetry": 0.02, "isotope": "14N", "quadrupole_coupling_size_MHz": 3.8, "highest_NQR_line_MHz": 2.87}, "H1": {"Vzz_1e21_V_per_m2": 3.55, "asymmetry": 0.12, "isotope": "2H", "quadrupole_coupling_size_MHz": 0.245, "highest_NQR_line_MHz": 0.191}, "H2": {"Vzz_1e21_V_per_m2": 3.61, "asymmetry": 0.12, "isotope": "2H", "quadrupole_coupling_size_MHz": 0.249, "highest_NQR_line_MHz": 0.195}, "I": {"Vzz_1e21_V_per_m2": -6.0, "asymmetry": 0.06, "Vzz_axis": "towards a neighbouring Na", "isotope": "127I", "quadrupole_coupling_size_MHz": 99.9, "highest_NQR_line_MHz": 29.9}}}, "ground_state": {"method": "r²SCAN+rVV10", "program": "dft", "energy_above_hull_meV_per_atom": 7, "magnetic_order": "none"}, "notes_on_the_results": {"notes": ["By Löwdin's projections, I's p orbital along the axis of Vzz holds 1.92 electrons, and the two across it 1.89 each on average. These counts move charge from anions to cations, so they compare only between sites with like neighbours, and to about 0.03 electron. In our tests an imbalance of under 0.2 electron followed the gradient poorly."]}, "run_times": {"this_property": ["r²SCAN+rVV10 single point with electric field gradients (12 atoms, 168 k-points): 8 s on 16 vCPUs (Intel Xeon).", "r²SCAN+rVV10 single point (12 atoms, 168 k-points): 11 s on 16 vCPUs (Intel Xeon).", "Together these used 5.1 vCPU-minutes."]}}